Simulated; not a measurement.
{"formula": "AgSiTeO6", "space_group": "C2/c", "property": "relaxed structure and formation energy", "method": {"name": "r²SCAN", "program": "dft", "known_error": "On oxides and halides in our tests, it missed measured formation enthalpies by 0.07 eV per atom and volumes by 1% on average. Its competing phases and elements may have used any of our builds. Put on one zero, their energies agreed within 0.13 meV per atom in nine of ten, but about one magnetic run in fifty ended in another state."}, "notes": ["A learned potential took the relaxation's first steps, and DFT finished it. No distortion of lower symmetry was looked for, except any that an order of spins or orbitals brings, so the crystal may be unstable against one.", "The values with spin–orbit coupling rest on a further run, with no atom moved and the spins started along c. All the others leave it out.", "The hull is built from a list of measured and predicted phases of these elements, in the same method. Most of those were relaxed by a learned potential and then loosely by DFT, which in a few left the potential's cell as it was.", "In our tests the cohesive energies of 22 transition metals missed by 0.4 eV per atom on average, and a compound carries its elements' errors in proportion.", "A label such as O1 counts that element's sites, in the structure's order.", "Our list of phases has no other structure of this formula, so none was compared.", "Its gap is called direct or indirect in the zone of the magnetic cell, which is twice as large as the crystal's primitive cell and folds its bands.", "r²SCAN can choose the wrong magnetic order, or give one to a crystal that really has none."], "caution": "Some of these results are doubtful; see the notes after them.", "structure": {"cell": {"a": 4.928, "b": 8.588, "c": 9.678, "beta": 93.06}, "sites": [["Ag", "4a", 0, 0, 0], ["Si", "4e", 0, 0.3031, 0.25], ["Te", "4e", 0, 0.6387, 0.25], ["O", "8f", 0.1368, 0.4622, 0.3555], ["O", "8f", 0.1818, 0.1618, 0.3582], ["O", "8f", 0.216, 0.213, 0.8521]], "relaxed_in": "r²SCAN", "before_relaxation": {"source": "a calculated one from the Alexandria database", "space_group": "P-31c", "cell": {"a": 5.007, "c": 9.775}, "sites": [["Ag", "2b", 0, 0, 0], ["Si", "2c", "1/3", "2/3", 0.25], ["Te", "2d", "2/3", "1/3", 0.25], ["O", "12i", 0.021, 0.385, 0.1449]]}}, "values": {"formation_energy_eV_per_atom": -1.42, "energy_above_hull_meV_per_atom": 69, "cohesive_energy_eV_per_atom": 4.4, "band_gap_eV": 0.73, "gap_is_direct": false, "least_direct_gap_eV": 0.79, "density_g_per_cm3": 5.84, "volume_Å3_per_atom": 11.36, "magnetic_order": "antiferromagnetic", "kind_of_order_is_decided_in_this_method": false, "net_moment_μB_per_formula_unit": 0.0, "formation_energy_with_spin_orbit_eV_per_atom": -1.414, "band_gap_with_spin_orbit_eV": 0.72, "dimensions_of_bonding": 3, "is_polar": false, "nearest_neighbours_Å": {"Si–O": 1.76, "Te–O": 1.9, "Ag–O": 2.18}, "neighbours": {"Ag": "6 O (2 at 2.18, 2 at 2.24 and 2 at 2.59 Å) [AgO₆ octahedron, uneven bonds, angles 84 to 96°]", "Si": "6 O (2 at 1.76 and 4 at 1.81 Å) [SiO₆ octahedron, angles 82 to 96°]", "Te": "6 O (2 at 1.90, 2 at 1.93 and 2 at 1.94 Å) [TeO₆ octahedron, angles 76 to 96°]", "O1": "1 Si at 1.81 Å, 1 Te at 1.93 Å (Si–O–Te 101°) and 1 Ag at 2.24 Å", "O2": "1 Si at 1.81 Å, 1 Te at 1.94 Å (Si–O–Te 98°) and 1 Ag at 2.18 Å", "O3": "1 Si at 1.76 Å, 1 Te at 1.90 Å (Si–O–Te 102°) and 1 Ag at 2.59 Å"}, "shortest_distances_of_other_pairs_Å": {"Ag–Si": 3.55}, "lowest_mixture_of_other_formulas": [{"formula": "AgTeO4", "space_group": "P2_1/c", "share_of_atoms": 0.667, "formation_energy_eV_per_atom": -0.724, "structure_is_by_analogy": true}, {"formula": "SiO2", "space_group": "P3_221", "share_of_atoms": 0.333, "formation_energy_eV_per_atom": -3.021, "structure_is_from": "the Materials Project"}], "energy_above_that_mixture_meV_per_atom": 69}, "notes_on_the_results": {"notes": ["The crystal's relaxation began in space group P-31c with 18 atoms in the primitive cell, and didn't keep that symmetry.", "Through its 6 O, Ag shares corners with 6 Si and 6 Te. Through its 6 O, Si shares edges with 3 Te, and corners with 6 Ag. Through its 6 O, Te shares edges with 3 Si, and corners with 6 Ag.", "The formation energy is relative to fcc Ag, diamond Si, trigonal Te and O₂ molecules.", "The magnetic order is undecided, since the states that were compared may fill their orbitals differently.", "Against the structure on which the magnetic orders were first compared, the lowest one's relaxation strains the crystal by up to 3.0% and shifts atoms by up to 0.28 Å.", "Without a U, the gap in r²SCAN of a compound with moments on an open d shell can be several times too narrow."]}, "run_times": {"relaxation_and_ground_state": ["The learned potential PET-MAD, first guess at the structure, which DFT may not use (18 atoms): 22 s on 4 vCPUs (AMD EPYC).", "r²SCAN single point, 2 runs (18 atoms): 10 s (196 k-points, light settings) and 11 s (48 k-points, spin-polarised) on 4 vCPUs (AMD EPYC).", "r²SCAN single point, 19 runs (spin-polarised): from 8 s (18 atoms, 192 k-points, light settings) to 3.2 min (72 atoms, 192 k-points) on 16 vCPUs (AMD EPYC), summing to 14 min.", "r²SCAN relaxation, 5 runs (spin-polarised): from 19 s (18 atoms, 256 k-points, 6 steps) to 2.7 min (72 atoms, 60 k-points, 13 steps) on 16 vCPUs (AMD EPYC), summing to 6.7 min.", "r²SCAN single point with band energies, 4 runs (36 atoms, spin-polarised): from 22 s (45 k-points, bands at 14 k-points) to 2.4 min (384 k-points, bands at 129 k-points) on 16 vCPUs (AMD EPYC), summing to 6.8 min.", "r²SCAN+SOC single point with band energies (36 atoms, 45 k-points, bands at 14 k-points): 52 s on 16 vCPUs (AMD EPYC).", "Together these used 7.7 vCPU-hours."]}}